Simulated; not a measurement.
{"series": "Ions by the loss of CO from M(C4H6)(CO)2, in the gas", "what_changes": "the central atom, M", "about": "These values are gathered from the members' own records, and the series may have further members that aren't given here. A pair of members is compared in the methods that have both. The methods disagree on it if two put it in opposite orders, each by more than any stated margin, and it's otherwise too close to tell if one is within that margin. Signs are counted likewise. A percentage is null where the mean size is within the margin. Agreement between methods doesn't show that they're right.", "quantities": [{"quantity": "the threshold at 0 K of dissociative ionisation, in eV", "methods_and_checks": ["A threshold is the least energy that an electron has to bring for the parts at rest, with no barrier or resonance calculated, and a negative one means that the step gives out energy. Single points in PySCF, in a triple-zeta basis with diffuse functions (quadruple zeta for CCSD(T)), on ωB97X-D3(BJ) structures, with a shared spin–orbit shift and, unless the value is vertical, zero-point energy. A member may never have been made. Each ion has the lowest form that any start reached. Other isomers weren't searched for, and may lie lower. The check that follows covers only the members that are marked as within it. On 16 measured thresholds of dissociative ionisation (of halomethanes, three hydrides and three carbonyls), ωB97M-V is off by a mean of 0.25 eV (2.1%), which passes the limit of 3% that was set beforehand, as do its trends."], "members": [{"member": "e⁻ + Mo(C4H6)(CO)2 → Mo(C4H6)(CO)⁺ + CO + 2 e⁻", "note": "The quartet of Mo(C4H6)(CO)⁺ lies too close to its doublet to be sure of its spin.", "ωB97M-V": 8.27, "PBE0-D3(BJ)": 8.66, "r²SCAN-D4": 8.82, "B2GP-PLYP-D3(BJ)": 8.8, "CCSD(T)": 8.57}, {"member": "e⁻ + Fe(C4H6)(CO)2 → Fe(C4H6)(CO)⁺ + CO + 2 e⁻", "note": "The methods disagree on the spin of Fe(C4H6)(CO)2: the singlet is lower in r²SCAN-D4 and B2GP-PLYP-D3(BJ), by up to 0.87 eV. The relaxed Fe(C4H6)(CO)2 is taken as the triplet in every method. In the reference determinant of B2GP-PLYP-D3(BJ), Fe(C4H6)(CO)2 is a mixture of spins (⟨S²⟩ is 2.71, against 2.00 for a pure triplet), which makes B2GP-PLYP-D3(BJ) less sure.", "ωB97M-V": 7.46, "PBE0-D3(BJ)": 7.77, "r²SCAN-D4": 8.48, "B2GP-PLYP-D3(BJ)": 7.69}, {"member": "e⁻ + Ru(C4H6)(CO)2 → Ru(C4H6)(CO)⁺ + CO + 2 e⁻", "note": "ωB97M-V lies 0.36 eV outside the other functionals' range for this value, so the main value is unsure. In smaller compounds of transition metals where it did so, CCSD(T) usually lay towards the others.", "ωB97M-V": 8.65, "PBE0-D3(BJ)": 9.01, "r²SCAN-D4": 9.28, "B2GP-PLYP-D3(BJ)": 9.27}], "agreement": {"margin": 0.05, "all methods": {"on_each_member's_sign": {"agree": 3, "disagree": 0}, "on_each_pair's_order": {"agree": 3, "disagree": 0}}, "PBE0-D3(BJ) against ωB97M-V": {"on_each_member's_sign": {"agree": 3, "disagree": 0}, "on_each_pair's_order": {"agree": 3, "disagree": 0}, "mean_difference": 0.353, "mean_absolute_difference_as_percent_of_the_mean_size": 4.3, "mean_absolute_difference_in_changes_between_members_as_percent_of_their_mean_size": 6.7}, "r²SCAN-D4 against ωB97M-V": {"on_each_member's_sign": {"agree": 3, "disagree": 0}, "on_each_pair's_order": {"agree": 3, "disagree": 0}, "mean_difference": 0.733, "mean_absolute_difference_as_percent_of_the_mean_size": 9.0, "mean_absolute_difference_in_changes_between_members_as_percent_of_their_mean_size": 39.5}, "B2GP-PLYP-D3(BJ) against ωB97M-V": {"on_each_member's_sign": {"agree": 3, "disagree": 0}, "on_each_pair's_order": {"agree": 3, "disagree": 0}, "mean_difference": 0.46, "mean_absolute_difference_as_percent_of_the_mean_size": 5.7, "mean_absolute_difference_in_changes_between_members_as_percent_of_their_mean_size": 32.8}}}, {"quantity": "the threshold at 0 K of dissociative attachment, with the electron on what remains, in eV", "methods_and_checks": ["A threshold is the least energy that an electron has to bring for the parts at rest, with no barrier or resonance calculated, and a negative one means that the step gives out energy. Single points in PySCF, in a triple-zeta basis with diffuse functions (quadruple zeta for CCSD(T)), on ωB97X-D3(BJ) structures, with a shared spin–orbit shift and, unless the value is vertical, zero-point energy. A member may never have been made. Each ion has the lowest form that any start reached. Other isomers weren't searched for, and may lie lower. Thresholds of attachment aren't checked against measurements."], "members": [{"member": "e⁻ + Mo(C4H6)(CO)2 → Mo(C4H6)(CO)⁻ + CO", "note": "The quartet of Mo(C4H6)(CO)⁻ lies too close to its doublet to be sure of its spin.", "ωB97M-V": 1.02, "PBE0-D3(BJ)": 1.23, "r²SCAN-D4": 1.23, "B2GP-PLYP-D3(BJ)": 1.17, "CCSD(T)": 0.9}, {"member": "e⁻ + Fe(C4H6)(CO)2 → Fe(C4H6)(CO)⁻ + CO", "note": "The methods disagree on the spin of Fe(C4H6)(CO)2: the singlet is lower in r²SCAN-D4 and B2GP-PLYP-D3(BJ), by up to 0.87 eV. The relaxed Fe(C4H6)(CO)2 is taken as the triplet in every method. In the reference determinant of B2GP-PLYP-D3(BJ), Fe(C4H6)(CO)2 is a mixture of spins (⟨S²⟩ is 2.71, against 2.00 for a pure triplet), which makes B2GP-PLYP-D3(BJ) less sure. Its own record has more doubts.", "ωB97M-V": 0.29, "PBE0-D3(BJ)": 0.33, "r²SCAN-D4": 0.58, "B2GP-PLYP-D3(BJ)": 0.99}, {"member": "e⁻ + Ru(C4H6)(CO)2 → Ru(C4H6)(CO)⁻ + CO", "ωB97M-V": 0.91, "PBE0-D3(BJ)": 1.06, "r²SCAN-D4": 1.16, "B2GP-PLYP-D3(BJ)": 1.08}], "agreement": {"margin": 0.05, "all methods": {"on_each_member's_sign": {"agree": 3, "disagree": 0}, "on_each_pair's_order": {"agree": 3, "disagree": 0}}, "PBE0-D3(BJ) against ωB97M-V": {"on_each_member's_sign": {"agree": 3, "disagree": 0}, "on_each_pair's_order": {"agree": 3, "disagree": 0}, "mean_difference": 0.133, "mean_absolute_difference_as_percent_of_the_mean_size": 18.0, "mean_absolute_difference_in_changes_between_members_as_percent_of_their_mean_size": 23.3}, "r²SCAN-D4 against ωB97M-V": {"on_each_member's_sign": {"agree": 3, "disagree": 0}, "on_each_pair's_order": {"agree": 3, "disagree": 0}, "mean_difference": 0.25, "mean_absolute_difference_as_percent_of_the_mean_size": 33.8, "mean_absolute_difference_in_changes_between_members_as_percent_of_their_mean_size": 11.0}, "B2GP-PLYP-D3(BJ) against ωB97M-V": {"on_each_member's_sign": {"agree": 3, "disagree": 0}, "on_each_pair's_order": {"agree": 3, "disagree": 0}, "mean_difference": 0.34, "mean_absolute_difference_as_percent_of_the_mean_size": 45.9, "mean_absolute_difference_in_changes_between_members_as_percent_of_their_mean_size": 75.3}}}]}